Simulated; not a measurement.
{"formula": "Ga2GeO4", "space_group": "Ama2", "property": "vacancy", "of": {"defect": "O vacancy", "site": ["O", "4a", 0, 0, 0.1148], "charge": 0}, "method": {"name": "r²SCAN supercell, relaxed in a fixed cell", "program": "dft", "known_error": "In 25 pure metals the vacancy's energy was 0.3 eV from the measured one on average and up to 1.1 eV off, and O's in twelve oxides 0.8 eV and up to 1.9; no alloy or metallic compound was checked, and of magnetic compounds only two oxides, whose O vacancies were 0.3 and 0.9 eV too high."}, "notes": ["It is in a supercell of 112 atoms that repeats every 12.8 Å.", "In the compound the chemical potential of O is at most its element's, and wherever it is lower, the vacancy costs less by as much.", "Only the neutral defect was calculated, though in a crystal with a gap a charged one may cost less.", "An element's sites are numbered in the order in which the structure lists them.", "The remaining notes are on the crystal's structure and ground state.", "The gap in r²SCAN is typically 20 to 30% too narrow, by our tests."], "structure": {"cell": {"a": 8.284, "b": 9.78, "c": 5.077}, "sites": [["Ga", "8c", 0.0505, 0.1667, 0], ["Ge", "4b", 0.25, 0.0807, 0.4879], ["O", "4a", 0, 0, 0.1148], ["O", "4b", 0.25, 0.1902, 0.1768], ["O", "8c", 0.0786, 0.1971, 0.6438]], "relaxed_in": "r²SCAN", "starting_structure": "a guess, made by putting other elements into another crystal's structure, and relaxing or resizing it with learned potentials"}, "values": {"formation_energy_with_its_atom_put_in_its_element_eV": 3.26, "the_same_with_no_atom_moved_eV": 4.47, "element_as": "O₂ molecules", "change_of_net_moment_muB": 0.0}, "ground_state": {"method": "r²SCAN", "program": "dft", "energy_above_hull_meV_per_atom": 124, "magnetic_order": "none"}, "notes_on_the_results": {"notes": ["Of the sites that DFT relaxed, the cheapest is O1.", "Relaxing moves the nearest atoms: 2 Ga by 0.39 Å inwards. The only distance that shortens by 0.4 Å or more, to under 3.6 Å, is Ga–Ga, from 3.37 to 2.51 Å.", "The crystal's gap in r²SCAN is 3.86 eV, and the vacancy leaves no level deep in it, and no free electrons or holes. Its filled levels lie in the valence band or near it, so any electrons that it frees lie that low, which doesn't rule out a deep donor.", "A learned potential (PET-OMat) gave DFT its first guesses, and found no other low minimum by pushing the atoms around this vacancy. From the undistorted crystal, DFT reached the same energy. Also relaxed: O3, 0.73 eV higher (its largest move is Ge's 0.66 Å and its shortest new contact is Ge–O at 2.06 Å). A further site was relaxed only with that potential, which puts O2 higher, though it can misrank them."]}, "run_times": {"this_property": ["The learned potential PET-OMat, relaxations of a supercell with a vacancy (111 atoms, 3 defect positions): 1.9 min on 16 vCPUs (AMD EPYC).", "r²SCAN relaxation in a fixed cell, 5 runs (4 k-points): from 19 s (112 atoms, 5 steps) to 74 s (111 atoms, 5 steps) on 16 vCPUs, summing to 4.0 min.", "r²SCAN single point, 11 runs (111 atoms): from 11 s (4 k-points) to 66 s (4 k-points, spin-polarised) on 16 vCPUs, summing to 7.8 min.", "r²SCAN single point, 2 runs (14 atoms): 15 s (32 k-points) and 19 s (128 k-points) on 4 vCPUs (Intel Xeon).", "Together these used 3.7 vCPU-hours.", "Its runs, timed or not, include those on the perfect crystal, but not any shared ones behind its element's energy."]}}